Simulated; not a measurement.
{"formula": "La4ZnGe3", "space_group": "Pmm2", "property": "orbital make-up of the electronic states", "method": {"name": "r²SCAN, with Löwdin's projections of the states", "program": "our DFT code", "known_error": "In our tests on 61 crystals, our DFT code and VASP agreed within 0.05 eV on a centre and 1 point on a share nine times in ten, but another choice of orbitals often changes a share by 10 to 60% of itself, and typically moves a centre by 0.1 eV, or by 0.3 for an early metal's d and 0.7 for a metal's p."}, "notes": ["Our DFT code projects the states on free atoms' orbitals, made orthogonal by Löwdin's method, and our own script averages over energy, so counts and shares are approximate.", "A shell's centre is the mean energy of the middle 80% of its filled states, over all its element's atoms, and its marks are the means around their 10% and 90% points. Its count includes its share of the bonds, so a formally empty shell has one too.", "In our tests against measurement (in arXiv:1505.05245 and arXiv:2007.11150), r²SCAN put the d states of Zn and Cd 1.6 to 3.2 eV too high.", "Energies are from the Fermi level, and states are counted down to −12 eV, or −17 for La 5d, Zn 3d, Ge 4s and Ge 4p. A shell may have gaps between its marks, so its centre is a mean and needn't be a level. Weight in a distant band can pull a mark far out, and the centre too.", "Densities of states are of both spins, and are converged to about 5%, except beside narrow peaks and in dips. Those at the Fermi level are averaged over about 0.1 eV, so beside a steep edge they take in its tail.", "The rest of the states lies in shells that aren't named, such as most elements' outer s, or in no orbital, as between the atoms. Most metals' empty p shells aren't projected on, so their neighbours' counts and shares take in part of that weight.", "The d shell of La is wide enough to take in part of the neighbours' states, so its weight in the filled states and at the Fermi level can be too high.", "The f shell of La is empty in the free atom, so its count is mixed in from other states, and its weight in the filled states and at the Fermi level depends much on the projection.", "The remaining notes are on the crystal's structure and ground state.", "r²SCAN can give a metal moments that are too large, or that the real one lacks, and can choose the wrong order."], "values": {"filled_shells": {"La 5d": {"electrons_per_atom": 2.2, "centre_eV": -1.67, "lower_mark_eV": -6.0, "upper_mark_eV": -0.3}, "La 4f": {"electrons_per_atom": 0.1, "centre_eV": -1.4, "lower_mark_eV": -4.7, "upper_mark_eV": -0.2}, "Zn 3d": {"electrons_per_atom": 9.9, "centre_eV": -7.15, "lower_mark_eV": -7.3, "upper_mark_eV": -7.0}, "Ge 4s": {"electrons_per_atom": 1.4, "centre_eV": -8.29, "lower_mark_eV": -10.0, "upper_mark_eV": -5.4}, "Ge 4p": {"electrons_per_atom": 2.9, "centre_eV": -2.22, "lower_mark_eV": -4.8, "upper_mark_eV": -0.9}}, "states_at_the_fermi_level_per_eV_per_atom": 0.47, "mean_states_per_eV_per_atom_in_ranges_from_the_fermi_level": {"−1.5 to 0 eV": 0.7, "−0.3 to 0 eV": 0.48, "0 to 0.3 eV": 0.65, "0 to 1.5 eV": 0.78}, "shares_at_the_fermi_level_percent": {"La 5d": 68, "Ge 4p": 14, "La 4f": 7, "Ge 4s": 2, "the rest": 10}, "states_at_the_fermi_level_per_eV_per_atom_of_its_element": {"La 5d": 0.64, "La 4f": 0.064, "Zn 3d": 0.009, "Ge 4s": 0.02, "Ge 4p": 0.17}}, "structure": {"cell": {"a": 4.183, "b": 4.522, "c": 11.555}, "sites": [["La", "1a", 0, 0, 0], ["La", "1b", 0, 0.5, 0.496], ["La", "1c", 0.5, 0, 0.2806], ["La", "1d", 0.5, 0.5, 0.7816], ["Zn", "1a", 0, 0, 0.7048], ["Ge", "1b", 0, 0.5, 0.2135], ["Ge", "1c", 0.5, 0, 0.5679], ["Ge", "1d", 0.5, 0.5, 0.067]], "relaxed_in": "r²SCAN", "starting_structure": "a calculated one from the Alexandria database"}, "ground_state": {"method": "r²SCAN", "program": "our DFT code", "energy_above_hull_meV_per_atom": 89, "magnetic_order": "ferromagnetic"}, "notes_on_the_results": {"notes": ["Within 1.5 eV of the Fermi level the density of states, per eV and atom and averaged over about 0.1 eV, is highest (1.25) at the upper end of that range. Within 1.5 eV of the Fermi level it is lowest (0.43) at −0.05 eV."]}, "run_times": {"this_property": ["Our DFT code, r²SCAN single point with density of states (8 atoms, 216 k-points, 1,440-point k-mesh for the density of states, spin-polarised): 2.3 min on 16 vCPUs (AMD EPYC)."]}}